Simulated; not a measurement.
{"formula": "Sr3CaNi", "space_group": "P2_1/m", "property": "electric field gradients and quadrupole couplings", "method": {"name": "r²SCAN", "program": "our DFT code", "known_error": "In our tests on 74 crystals, none a known magnet or with a U, 83 quadrupole couplings lay typically 10% from the measured ones, but small ones can be far off, and in four salts with nearly degenerate d orbitals Fe's Mössbauer splittings were mostly 1.6 to 3 times too large."}, "notes": ["The gradients are for atoms at rest. Vzz is the tensor's principal value of largest size. A coupling is the size of eQVzz/h, for the isotope's tabulated quadrupole moment Q (Stone, IAEA, INDC(NDS)-0833, 2021). A site's number counts its element's sites in the structure's order.", "The gradient at Ni is less sure than the known error says. In our repeats of gradients over 0.3 × 10²¹ V/m² that passed our other checks, our DFT code's and VASP's sizes differed by over a quarter at 17 of 48 sites of Ni and 12 of 44 of Ir, against 4% of all others.", "The gradients are those of the magnetic state, whose order, uneven filling of the orbitals or slight distortion can give a site a gradient or an asymmetry that the structure's symmetry forbids. Where it makes a site's atoms differ, the largest is given. An NQR line leaves out the hyperfine field of that order, which would split it.", "The remaining notes are on the crystal's structure and ground state.", "r²SCAN can give a metal moments that are too large, or that the real one lacks, and can choose the wrong order."], "caution": "Some of these results are doubtful; see the notes after them.", "values": {"sites": {"Sr1": {"Vzz_1e21_V_per_m2": -0.44, "asymmetry": 0.41, "isotope": "87Sr", "quadrupole_coupling_size_MHz": 3.21, "highest_NQR_line_MHz": 0.527}, "Sr2": {"Vzz_1e21_V_per_m2": -4.48, "asymmetry": 0.7, "isotope": "87Sr", "quadrupole_coupling_size_MHz": 33.1, "highest_NQR_line_MHz": 5.28}, "Sr3": {"Vzz_1e21_V_per_m2": -3.35, "asymmetry": 0.54, "isotope": "87Sr", "quadrupole_coupling_size_MHz": 24.7, "highest_NQR_line_MHz": 4.02}, "Ca": {"Vzz_1e21_V_per_m2": 0.19, "asymmetry": 0.28, "Vzz_axis": "at 80° to its shortest bond (to Sr)", "isotope": "43Ca", "quadrupole_coupling_size_MHz": 0.189, "highest_NQR_line_MHz": 0.04}, "Ni": {"Vzz_1e21_V_per_m2": -2.79, "asymmetry": 0.05, "isotope": "61Ni", "quadrupole_coupling_size_MHz": 10.9, "highest_NQR_line_MHz": 5.46}}}, "structure": {"cell": {"a": 9.983, "b": 4.142, "c": 10.916, "beta": 105.55}, "sites": [["Sr", "2e", 0.0362, 0.25, 0.1838], ["Sr", "2e", 0.5979, 0.25, 0.7429], ["Sr", "2e", 0.7543, 0.25, 0.4457], ["Ca", "2e", 0.3176, 0.25, 0.9268], ["Ni", "2e", 0.4537, 0.25, 0.4757]], "relaxed_in": "r²SCAN", "starting_structure": "a calculated one from the Alexandria database"}, "ground_state": {"method": "r²SCAN", "program": "our DFT code", "energy_above_hull_meV_per_atom": 89, "magnetic_order": "antiferromagnetic", "kind_of_order_is_decided_in_this_method": false}, "notes_on_the_results": {"notes": ["At Ca, a coarser mesh of k-points changes the gradient by 6%.", "At Sr1, Sr2, Sr3 and Ni, a coarser mesh of k-points may change the gradient by up to a quarter, or by 0.04 × 10²¹ V/m² where it is small.", "The remaining notes are on the crystal's structure and ground state.", "The magnetic order is undecided, since the lowest states are too close to rank with confidence."]}, "run_times": {"this_property": ["Our DFT code, r²SCAN single point with electric field gradients, with its SCF unconverged, 4 runs (20 atoms, spin-polarised): from 9.0 min (108 k-points) to 28 min (216 k-points) on 16 vCPUs (Intel Xeon), summing to 67 min.", "Our DFT code, r²SCAN single point with electric field gradients, 2 runs (20 atoms, spin-polarised): 31 min (108 k-points) and 52 min (216 k-points) on 32 vCPUs (Intel Xeon).", "Together these used 62 vCPU-hours."]}}